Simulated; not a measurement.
{"formula": "Ba8Bi5As", "space_group": "I-4", "property": "electric field gradients and quadrupole couplings", "method": {"name": "r²SCAN+rVV10", "program": "dft", "known_error": "In our tests on 74 crystals, 83 quadrupole couplings of various elements lay typically 10% from the measured ones, and within 25% four times in five, though small ones can be far off."}, "notes": ["The gradients are for atoms at rest. Vzz is the tensor's principal value of largest size. A coupling is the size of eQVzz/h, for the isotope's tabulated quadrupole moment Q (Stone, IAEA, INDC(NDS)-0833, 2021, and for Bi arXiv:2503.19488). A site's number counts its element's sites in the structure's order. The gradients are calculated with harder PAW data than usual, which can change the gradients at elements other than Bi by about a tenth.", "Spin–orbit coupling is left out, which can move the gradients at and beside Bi. In our tests it moved some heavy elements' by next to nothing, and Bi's in Bi₂Se₃ by over half."], "caution": "Some of these results are doubtful; see the notes after them.", "values": {"sites": {"Ba1": {"Vzz_1e21_V_per_m2": -5.0, "asymmetry": 0.88, "isotope": "137Ba", "quadrupole_coupling_size_MHz": 28.5, "highest_NQR_line_MHz": 16.0}, "Ba2": {"Vzz_1e21_V_per_m2": -5.99, "asymmetry": 0.27, "isotope": "137Ba", "quadrupole_coupling_size_MHz": 34.2, "highest_NQR_line_MHz": 17.3}, "Bi1": {"Vzz_1e21_V_per_m2": 8.21, "asymmetry": 0.0, "Vzz_axis": "along c", "isotope": "209Bi", "quadrupole_coupling_size_MHz": 83.8, "highest_NQR_line_MHz": 14.0}, "Bi2": {"Vzz_1e21_V_per_m2": -12.2, "asymmetry": 0.38, "Vzz_axis": "at 36° to its shortest bond (to Ba)", "isotope": "209Bi", "quadrupole_coupling_size_MHz": 125, "highest_NQR_line_MHz": 20.6}, "As": {"Vzz_1e21_V_per_m2": 3.43, "asymmetry": 0.0, "isotope": "75As", "quadrupole_coupling_size_MHz": 25.8, "highest_NQR_line_MHz": 12.9}}}, "structure": {"cell": {"a": 10.466, "c": 10.507}, "sites": [["Ba", "8g", 0.0709, 0.1895, 0.3005], ["Ba", "8g", 0.0723, 0.3277, 0.9556], ["Bi", "2a", 0, 0, 0], ["Bi", "8g", 0.1224, 0.2501, 0.6285], ["As", "2c", 0, 0.5, 0.25]], "relaxed_in": "r²SCAN+rVV10", "starting_structure": "a calculated one from the Alexandria database"}, "ground_state": {"method": "r²SCAN+rVV10", "program": "dft", "energy_above_hull_meV_per_atom": 35, "magnetic_order": "none"}, "notes_on_the_results": {"notes": ["By Löwdin's projections, Bi1's p orbital along the axis of Vzz holds 1.26 electrons, and the two across it 1.26 each on average; Bi2's p orbital along the axis of Vzz holds 1.29 electrons, and the two across it 1.26 each on average. These counts move charge from anions to cations, so they compare only between sites with like neighbours, and to about 0.03 electron. In our tests an imbalance of under 0.2 electron followed the gradient poorly.", "At Ba1, Ba2 and As, a coarser mesh of k-points may change the gradient by up to a quarter, or by 0.04 × 10²¹ V/m² where it is small.", "Where the asymmetry is near 1, Vzz's sign and axis say little.", "The remaining notes are on the crystal's structure and ground state.", "The ground state's Fermi level lies about 0.5 eV below a gap of about 1.1 eV, with 2 holes between them for every 14 atoms.", "Spin–orbit coupling takes the ground state's density of states at the Fermi level from 1.00 to 0.53 per eV per atom. So large a change may come from a sharp peak, and is then unreliable."]}, "run_times": {"this_property": ["r²SCAN+rVV10 single point with electric field gradients, 2 runs (14 atoms, 800 eV cutoff): 69 s (192 k-points) and 1.7 min (7×7×7 k-mesh) on 16 vCPUs (AMD EPYC).", "r²SCAN+rVV10 single point (14 atoms, 192 k-points): 39 s on 16 vCPUs (AMD EPYC).", "Together these used 55 vCPU-minutes."]}}